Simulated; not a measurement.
{"film": "amorphous In–Ga–Zn oxide (In:Ga:Zn = 10:1:1)", "defect": "an oxygen vacancy", "method": "Plane-wave PAW DFT in VASP 6.6.1, with the potentials In_d, Ga_d_GW, Zn, O and H, at 450 eV, in a periodic amorphous cell of about 72 metal atoms, made self-consistent at the one k-point (¼, ¼, ¼). Each run begins with a rough one in PBEsol, which in a charged cell gives a BRMIX warning, as it starts from neutral atoms. Every run is a single point at a structure that r²SCAN relaxed in our DFT code, in a cell that a learned potential had quenched. A defect's structure is a minimum from a search about one site. It needn't be the lowest there, nor its charge the stable one. The cell has one defect for about 100 O, and a uniform background cancels any charge. Its O are matched to the perfect film's by the least movement, which also names any vacant site, and a distance from the defect is from the nearest of that site and its H. r²SCAN and LAK are meta-GGAs, and HSE06 is a screened hybrid. A shift is a core electron's binding energy, as XPS sees it, less its element's mean in the perfect cell. An initial-state shift has no hole, and is that of the depth of r²SCAN's 1s level, for the metals too. A shift with the hole comes from the cost in total energy of taking an electron from one atom's O 1s, In 3d, Ga 2p or Zn 2p shell and out of the cell, while the valence electrons relax, without spin, and the atoms and the other core electrons are held. That cost less the 1s level's depth is set against its mean over eight O, or two atoms of that metal, drawn at random from the perfect cell, and the difference is added to the initial-state shift. A defect's cell is aligned with the perfect one on the levels of the half of the atoms that lie furthest from the defect. The atoms described are any hydroxyl's O, the nearest metal to any H on metal and, where electrons are trapped, the nearby metal or pair of metals whose spheres gain most s electrons in r²SCAN. Beside an H, those must also match the metals that hold the electrons in our DFT code. If that leaves no O or no metal, the most changed one is added, which is that within 4 Å whose 1s level the defect moves most, up or down. In, Ga and Zn count as bonded to O within 2.65, 2.35 and 2.5 Å, and to H within 2.45, 2.2 and 2.25, and H to O within 1.3.", "film's_making": "The film is modelled by 7 cubic, periodic and stoichiometric cells of 177 atoms, with no surface and no hydrogen of their own. A learned potential cooled each from a melt, at 30 K/ps from 1,900 to 700 K, at no pressure. Most compositions were cooled more slowly, but those like this one then tend to crystallise. 1 more of this film's cells was dropped for beginning to crystallise. r²SCAN relaxed the cells to zero pressure, though a cube keeps a shear stress of about 1 GPa, and aged them: it put a vacancy (neutral, and +2) or a proton at each O, or a hydride beside each metal atom, relaxed, undid that and relaxed again, and kept any form that was over 0.04 eV lower with no O–O or metal–metal bond. A wider search can still find lower ones. A sputtered or ALD film isn't made so, and its structure may differ.", "known_errors": "An initial-state shift can have the wrong sign beside a defect: in our first 450 or so defects, r²SCAN's hole added 0.4 to 1.0 eV at a hydroxyl, and took 0.3 to 1.0 eV from a metal with trapped electrons, 0.2 ± 0.1 from a hydride's metal and 0.1 ± 0.2 from an O beside a vacancy. Beside a charged defect that was alone, with no free carriers, the shifts would be roughly 0.2 eV higher for each positive charge and lower for each negative one, which can be 100% of them, and that isn't added. The few drawn atoms leave the zero of the shifts with a hole unsure by about 0.04 eV, or 8% of a shift of 0.5 eV. In five defects' cells, a cutoff of 600 eV or four k-points moved r²SCAN's shifts by at most 0.01 eV, or 2% of their mean size. Between gases, such shifts were within about 5% of those of PySCF with all electrons, though each metal had only two or three gases. No larger cell was tried, and no second code has repeated a film.", "lab_check": "Against hydroxyls' measured O 1s shifts in eight crystalline hydroxides and oxyhydroxides, r²SCAN's were 14% (0.16 eV) off on average, mostly too small, which passes our bar of 25%. LAK's and HSE06's were 12% off. In amorphous InGaZnO₄, ZnGa₂O₄ and ZnAl₂O₄, seven separations of O 1s from a metal's line, less the same in that metal's own oxide, were 92% (0.23 eV) off in r²SCAN, which misses that bar, though the sources themselves scatter by 0.1 to 0.3 eV. The shifts of metal–metal bonds in GaSe and InSe had the right sign and were 33% too small, but are too few for a test. No shift at a vacancy or a hydride was checked.", "series": "XPS shifts: oxygen vacancies in amorphous In–Ga–Zn oxide (In:Ga:Zn = 10:1:1)", "cell": {"name": "cell 1, site 141", "atoms_with_no_defect": "In60 Ga6 Zn6 O105", "side_Å": 13.34, "film's_density_g/cm³": 6.57}, "charge": "0", "metals_about_the_vacant_site_in_the_perfect_film": "In4", "atoms_within_4_Å_of_the_defect_or_described_below,_by_their_numbers_in_this_cell,_xyz_in_Å": "the vacant site: 0.00 0.00 0.00; In 12: -0.05 -1.49 -1.21; In 39: 1.37 1.16 -1.05; In 30: -1.76 1.02 1.07; In 24: 0.99 -1.00 1.81; O 119: -0.59 0.21 2.65; O 73: 1.48 -2.29 0.09; O 140: -0.28 2.22 -1.91; O 166: -2.79 0.97 -0.80; O 80: -0.80 2.91 0.82; O 101: -1.81 -0.91 -2.55; O 100: -2.88 -0.88 1.26; O 97: 2.94 -0.40 1.42; O 116: -1.60 -2.86 -0.62; In 33: -3.05 -1.26 -0.84; O 126: 2.33 2.48 0.29; O 144: 3.07 0.03 -1.60; O 132: -0.30 -2.65 2.30; In 38: -1.89 1.22 -2.88; O 134: 0.79 -2.46 -2.78; In 20: 3.48 -1.55 -0.38", "about_this_form": ["In r²SCAN this form's highest filled level lies 0.3 to 0.7 eV under the conduction edge. "], "atoms": [{"line": "O 1s of atom 119", "is": "the most changed O within 4 Å", "neighbours_(and_how_many_O_each_metal_has)": "In at 2.13 Å (5 O), In at 2.16 Å (5 O), In at 2.28 Å (6 O), In at 2.42 Å (5 O)", "from_the_defect_Å": 2.72, "in_the_perfect_film": "In at 2.17 Å (6 O), In at 2.23 Å (6 O), In at 2.23 Å (6 O), In at 2.28 Å (5 O)", "moved_from_there_Å": 0.17, "initial-state_shift_in_r²SCAN_eV": 0.43, "of_which_the_change_from_the_perfect_film_eV": 0.43, "shift_with_the_hole_eV": {"r²SCAN": 0.08, "LAK": 0.06, "HSE06": 0.07}}, {"line": "In 3d of atom 12", "is": "a metal with a share of the trapped electrons", "neighbours": "O at 2.03, 2.15, 2.16 and 2.29 Å; nearest metal In at 3.01 Å", "from_the_defect_Å": 1.93, "in_the_perfect_film": "O at 2.00, 2.09, 2.11, 2.15 and 2.24 Å; nearest metal In at 3.05 Å", "moved_from_there_Å": 0.28, "s_electrons_gained_in_r²SCAN": 0.08, "initial-state_shift_in_r²SCAN_eV": 0.2, "of_which_the_change_from_the_perfect_film_eV": 0.24, "shift_with_the_hole_eV": {"r²SCAN": -0.35, "LAK": -0.37, "HSE06": -0.4}}, {"line": "In 3d of atom 39", "is": "a metal with a share of the trapped electrons", "neighbours": "O at 2.11, 2.11, 2.14 and 2.33 Å; nearest metal In at 3.01 Å", "from_the_defect_Å": 2.08, "in_the_perfect_film": "O at 2.07, 2.07, 2.10, 2.15 and 2.28 Å; nearest metal In at 3.15 Å", "moved_from_there_Å": 0.16, "s_electrons_gained_in_r²SCAN": 0.06, "initial-state_shift_in_r²SCAN_eV": 0.39, "of_which_the_change_from_the_perfect_film_eV": 0.3, "shift_with_the_hole_eV": {"r²SCAN": -0.14, "LAK": -0.15, "HSE06": -0.2}}], "other_atoms_within_4_Å": {"columns": "the atom (and its neighbours), its distance from the defect in Å, its initial-state shift in r²SCAN, and the change in that from the perfect film, in eV", "rows": ["In 30 (5 O, was 6 O) 2.29 0.28 0.42", "In 24 (5 O, was 6 O) 2.30 0.26 0.32", "O 73 (In4) 2.72 -0.01 0.14", "O 140 (In4) 2.94 0.23 -0.05", "O 166 (In4) 3.06 0.32 0.14", "O 80 (In4) 3.13 0.46 0.07", "O 101 (In4) 3.26 0.17 -0.10", "O 100 (In4) 3.27 0.37 0.09", "O 97 (In4) 3.29 -0.27 0.06", "O 116 (In3Zn) 3.34 0.08 -0.03", "In 33 (5 O) 3.41 0.25 -0.06", "O 126 (In4) 3.41 -0.12 -0.09", "O 144 (In3) 3.46 -0.28 -0.14", "O 132 (In4) 3.52 0.10 0.06", "In 38 (6 O) 3.65 0.09 -0.02", "O 134 (In3) 3.80 -0.31 -0.19", "In 20 (6 O) 3.82 -0.57 -0.02"]}, "initial-state_shifts_in_r²SCAN_of_the_cell's_104_O": {"mean_change_from_the_perfect_film_of_the_13_within_4_Å_eV": 0.03, "greatest_eV": {"here": 0.82, "at_the_same_sites_in_the_perfect_film": 0.81}, "number_over_+0.8_eV": {"here": 1, "at_the_same_sites_in_the_perfect_film": 1}}, "mean_seconds_for_one_hole_on_16_vCPUs,_with_the_last_two_starting_from_r²SCAN's_orbitals": {"the start in PBEsol": 233, "r²SCAN": 326, "LAK": 365, "HSE06": 2385}, "run_times": ["r²SCAN ground state, with core levels and field gradients, in VASP, 2 runs (176 to 177 atoms): 656 to 693 s each on 16 vCPUs (AMD EPYC, Intel Xeon).", "single points with a core hole in r²SCAN, then LAK, then HSE06, in VASP, 3 runs (176 atoms): 2,355 to 3,961 s each on 16 vCPUs (AMD EPYC, Intel Xeon).", "LAK ground state, with core levels and field gradients, in VASP (176 atoms): 919 s on 16 vCPUs (AMD EPYC).", "HSE06 ground state, with core levels and field gradients, in VASP (176 atoms): 2,219 s on 16 vCPUs (Intel Xeon)."]}